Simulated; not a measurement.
{"material": "amorphous C₇₈H₂₂ at 1.914 g/cm³", "family": "covalent amorphous films", "design": {"base": "C", "second": "H", "second_percent": 22, "third": null, "third_percent": 0, "fourth": null, "fourth_percent": 0, "packing": 64}, "nominal_atomic_percent": {"C": 78.0, "H": 22.0}, "method": "One cell of this glass, which learned potentials quenched from the melt and DFT then relaxed. One cell's values scatter about the glass's. Springs hindered gas molecules from forming while it was hot, and where there is Si they also hinder any O from bonding to C or H. The density is an input. So fast a quench leaves far more dangling bonds than a real film has, and the composition may really crystallise or unmix. VASP then calculated the cells in r²SCAN+rVV10 at one k-point, without spin. A cell counts as relaxed if no force is over 0.15 eV/Å. A learned potential proposes how the ions follow a strain or a field, and directions in which it slides are pinned. That can leave one cell's modulus a fifth too high. The moduli are Voigt's averages, an upper bound. Neighbours are counted within 0.4 Å of the sum of their covalent radii but not across four-membered rings, and their means are over the atoms other than hydrogen. The mean bond length averages each kind of bond's median, and leaves out bonds to hydrogen. The formation energy is from the elements' crystals and molecules, whose runs had their own cutoff and k-meshes, with no correction. The electrons' responses are plain r²SCAN's. The spectrum is of independent electrons on a finer mesh, with the empty bands raised by HSE06's shift. The index is at 633 nm, from ε∞ in a finite field, with that spectrum's dispersion. A defect's absorption can pull a cell's index below √ε∞.", "check_against_measurements": {"summary": "Against measurements on deposited films, at their measured densities, this method's mean error, and its root-mean-square error in a change, were: Young's modulus 15% high and 31% (9 cases, and 4 with no value); index 31% high and 76% (10 cases, and 7 with no value); dielectric constant κ 4% low and 23% (13 cases, and 1 with no value). Over amorphous materials of all sorts, they were 1% high and 2% for 50 bond lengths, and 1% high and 13% for 53 coordination numbers. The index did no better than predicting no change. No formation energy or thermal conductivity was compared.", "properties": {"Young's modulus": {"bar": "missed, with an error in a change of 31%, against a bar of 22% and 143% for predicting no change", "least_change_taken_as_resolved": "37%"}, "dielectric constant κ": {"bar": "missed, with an error in a change of 23%, against a bar of 15% and 40% for predicting no change", "least_change_taken_as_resolved": "27%"}, "mean bond length": {"bar": "missed, with an error in a change of 2.7% among films, against a bar of 2% and 22% for predicting no change", "least_change_taken_as_resolved": "4%"}, "mean coordination number": {"bar": "missed, with an error in a change of 13% (15% among films), against a bar of 10% and 69% for predicting no change", "least_change_taken_as_resolved": "17%"}}, "failed": {"refractive index": "an error in a change of 76%, against a bar of 3.5% and 18% for predicting no change"}}, "atoms_in_the_cell": {"C": 92, "H": 26}, "density_g_per_cm3": 1.914, "youngs_modulus_gpa": 200.281, "mean_coordination": 3.152, "mean_bond_length_angstrom": 1.449, "formation_energy_ev_per_atom": 0.347, "pressure_gpa": -3.171, "bulk_modulus_gpa": 130.034, "shear_modulus_gpa": 80.544, "failures": [], "structure_from_the_learned_potential": {"cubic_cell_side_angstrom": 9.938, "positions_angstrom": {"C": [[6.985, 0.819, 2.063], [2.529, 0.341, 8.226], [1.258, 8.885, 9.788], [9.342, 9.021, 6.429], [6.256, 4.04, 2.023], [2.302, 9.883, 9.582], [8.959, 0.113, 5.554], [5.555, 6.094, 5.028], [5.341, 4.347, 7.457], [7.042, 7.995, 6.135], [3.364, 0.169, 1.993], [8.941, 7.059, 7.436], [7.904, 4.175, 0.738], [7.645, 6.347, 1.81], [5.735, 6.008, 0.361], [0.679, 3.566, 2.529], [9.093, 6.539, 9.705], [9.383, 7.533, 8.735], [9.936, 0.966, 5.078], [5.736, 6.415, 3.642], [8.173, 1.138, 8.493], [5.09, 3.426, 1.342], [9.584, 5.822, 5.457], [4.368, 8.869, 6.433], [7.005, 7.027, 3.048], [5.603, 1.081, 2.118], [3.352, 5.999, 3.327], [2.008, 4.343, 6.597], [4.44, 5.258, 5.339], [3.161, 0.341, 4.998], [0.006, 5.063, 7.87], [7.31, 1.641, 4.818], [9.774, 0.387, 1.772], [4.671, 6.471, 1.256], [7.884, 1.891, 1.733], [5.175, 9.295, 5.191], [3.088, 2.141, 6.575], [0.588, 9.095, 7.337], [4.366, 0.001, 4.234], [1.147, 7.978, 1.02], [3.235, 0.531, 0.608], [4.634, 6.257, 2.742], [6.708, 8.409, 2.597], [8.315, 2.55, 4.497], [0.14, 7.437, 3.205], [0.912, 2.812, 3.824], [2.013, 5.198, 5.411], [8.985, 9.222, 1.942], [1.208, 3.345, 8.937], [6.607, 9.162, 5.428], [3.514, 7.32, 9.231], [9.459, 5.918, 6.888], [0.281, 2.784, 1.405], [1.034, 4.14, 7.734], [5.664, 6.298, 8.903], [6.016, 6.777, 6.377], [3.191, 3.594, 6.625], [2.74, 1.68, 5.281], [4.622, 7.124, 8.435], [3.381, 1.442, 7.83], [2.192, 6.383, 2.667], [7.427, 3.219, 1.575], [0.251, 3.311, 0.023], [0.82, 5.678, 4.792], [3.486, 7.016, 0.664], [9.286, 5.287, 9.132], [4.501, 0.402, 2.789], [4.141, 1.557, 0.161], [0.873, 6.092, 3.321], [4.404, 4.384, 6.48], [9.685, 2.175, 4.491], [8.359, 8.051, 6.628], [2.229, 7.183, 1.443], [2.208, 2.545, 4.156], [3.241, 5.416, 4.65], [2.877, 9.237, 6.022], [9.7, 7.878, 1.797], [4.231, 2.075, 8.776], [5.411, 3.051, 8.323], [7.21, 0.277, 8.785], [4.987, 2.1, 1.221], [7.577, 0.308, 5.234], [8.745, 6.85, 1.166], [9.278, 1.674, 1.646], [7.57, 9.401, 2.217], [1.893, 9.581, 7.149], [9.04, 4.155, 9.885], [4.654, 7.421, 6.943], [0.344, 8.622, 8.709], [6.848, 5.246, 1.132], [0.676, 4.957, 2.358], [6.254, 5.621, 7.62]], "H": [[4.466, 4.042, 0.705], [6.045, 3.219, 9.184], [7.368, 9.385, 9.461], [6.219, 0.362, 8.363], [2.608, 7.643, 8.745], [6.278, 1.961, 4.719], [0.901, 0.279, 1.716], [8.028, 1.966, 7.808], [2.484, 8.358, 5.488], [7.298, 5.338, 7.705], [9.228, 7.497, 3.859], [0.839, 8.179, 3.605], [6.167, 4.208, 3.094], [8.705, 6.11, 4.909], [2.116, 2.795, 9.088], [5.658, 8.646, 2.578], [6.005, 2.392, 7.679], [1.004, 0.612, 5.145], [4.667, 9.556, 7.226], [7.726, 7.081, 3.855], [2.96, 2.909, 3.459], [9.163, 1.045, 8.914], [8.03, 3.546, 4.181], [3.831, 6.834, 6.537], [0.508, 5.271, 1.344], [2.582, 9.52, 2.451]]}}, "structure_relaxed_by_dft": {"cubic_cell_side_angstrom": 9.938, "positions_angstrom": {"C": [[7.003, 0.813, 2.058], [2.547, 0.349, 8.243], [1.249, 8.887, 9.801], [9.372, 9.042, 6.429], [6.248, 4.031, 2.064], [2.306, 9.892, 9.597], [8.995, 0.142, 5.565], [5.519, 6.104, 5.042], [5.323, 4.388, 7.509], [7.064, 8.005, 6.139], [3.34, 0.204, 2.032], [8.953, 7.074, 7.43], [7.888, 4.187, 0.765], [7.633, 6.336, 1.843], [5.722, 6.001, 0.376], [0.797, 3.535, 2.459], [9.021, 6.553, 9.682], [9.35, 7.541, 8.744], [0.043, 0.982, 5.068], [5.688, 6.416, 3.654], [8.161, 1.156, 8.454], [5.078, 3.431, 1.378], [9.548, 5.794, 5.456], [4.377, 8.893, 6.446], [6.977, 7.027, 3.073], [5.618, 1.082, 2.121], [3.323, 5.852, 3.297], [1.967, 4.308, 6.567], [4.405, 5.28, 5.375], [3.157, 0.344, 4.975], [9.916, 5.045, 7.864], [7.35, 1.664, 4.791], [9.785, 0.38, 1.766], [4.64, 6.438, 1.25], [7.905, 1.892, 1.729], [5.206, 9.323, 5.202], [3.115, 2.147, 6.585], [0.617, 9.105, 7.355], [4.392, 0.022, 4.247], [1.142, 7.946, 1.038], [3.222, 0.539, 0.624], [4.587, 6.2, 2.747], [6.701, 8.413, 2.6], [8.363, 2.566, 4.459], [0.121, 7.417, 3.208], [0.97, 2.806, 3.777], [1.972, 5.148, 5.399], [8.999, 9.219, 1.943], [1.177, 3.328, 8.93], [6.636, 9.189, 5.435], [3.524, 7.347, 9.228], [9.45, 5.93, 6.888], [0.283, 2.811, 1.416], [0.99, 4.098, 7.714], [5.674, 6.321, 8.917], [6.022, 6.788, 6.387], [3.183, 3.589, 6.66], [2.752, 1.697, 5.287], [4.646, 7.16, 8.447], [3.412, 1.437, 7.848], [2.097, 6.076, 2.526], [7.427, 3.221, 1.595], [0.21, 3.321, 0.015], [0.783, 5.633, 4.776], [3.466, 6.992, 0.649], [9.215, 5.265, 9.091], [4.502, 0.401, 2.799], [4.129, 1.562, 0.19], [0.804, 6.069, 3.338], [4.362, 4.436, 6.556], [9.736, 2.181, 4.451], [8.388, 8.071, 6.62], [2.184, 7.106, 1.404], [2.258, 2.55, 4.157], [3.222, 5.356, 4.626], [2.891, 9.236, 6.021], [9.695, 7.868, 1.798], [4.24, 2.081, 8.801], [5.413, 3.07, 8.341], [7.199, 0.3, 8.772], [4.983, 2.104, 1.256], [7.609, 0.332, 5.235], [8.724, 6.837, 1.167], [9.287, 1.676, 1.645], [7.578, 9.399, 2.221], [1.924, 9.576, 7.154], [9.005, 4.161, 9.872], [4.669, 7.45, 6.952], [0.34, 8.654, 8.735], [6.832, 5.25, 1.158], [0.985, 5.009, 2.248], [6.264, 5.636, 7.638]], "H": [[4.461, 4.047, 0.731], [6.076, 3.212, 9.191], [7.394, 9.355, 9.375], [6.171, 0.432, 8.451], [2.63, 7.681, 8.724], [6.318, 1.987, 4.676], [0.915, 0.274, 1.697], [7.993, 2.033, 7.835], [2.489, 8.352, 5.49], [7.305, 5.332, 7.729], [9.205, 7.511, 3.859], [0.832, 8.159, 3.606], [6.159, 4.192, 3.14], [8.665, 6.091, 4.909], [2.09, 2.788, 9.113], [5.647, 8.647, 2.533], [5.975, 2.426, 7.646], [1.039, 0.587, 5.103], [4.66, 9.586, 7.244], [7.668, 7.074, 3.912], [3.037, 2.92, 3.485], [9.181, 1.013, 8.791], [8.084, 3.56, 4.119], [3.835, 6.869, 6.558], [0.548, 5.291, 1.302], [2.537, 9.604, 2.523]]}}, "run_times": ["melt and quenches on learned NEPs in LAMMPS, and an anneal on PET-MAD-S 1.6, 6 runs (118 to 119 atoms): 3,432 to 3,955 s each on 4 vCPUs (Intel Xeon).", "r²SCAN+rVV10 relaxation in VASP, 5 runs (118 to 119 atoms): 283 to 479 s each on 16 vCPUs (AMD EPYC, Intel Xeon).", "a step, with no result, 3 runs: 43 to 62 s each on 16 vCPUs (AMD EPYC, Intel Xeon).", "r²SCAN+rVV10 elastic constants in VASP, 5 runs (118 to 119 atoms): 611 to 867 s each on 16 vCPUs (AMD EPYC, Intel Xeon).", "HSE06 levels in VASP, 3 runs (118 atoms): 83 to 156 s each on 16 vCPUs (AMD EPYC, Intel Xeon).", "r²SCAN optical spectrum in VASP, 3 runs (118 atoms): 323 to 440 s each on 16 vCPUs (AMD EPYC, Intel Xeon)."]}